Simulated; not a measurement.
{"formula": "Ba6RhPtAg2", "space_group": "P2_1/c", "property": "Bader charges", "method": {"name": "r²SCAN, with Bader's analysis of the density", "program": "our DFT code", "known_error": "In our tests on over 100 crystals, our DFT code's and VASP's mean charges of an element differed by 0.01 e in the median, and by about 0.3 e at most, in perchlorates, where our DFT code's match a calculation with all the electrons."}, "notes": ["A Bader charge is not an oxidation state: in a salt it's usually smaller, and in an alloy it also counts how the atoms share the space.", "Our own script averages the atoms' charges, and gives any maximum of the density on a bond between two like atoms of a non-metal or metalloid to those atoms.", "Electrons between the atoms, as in an electride, count as an atom's unless the density has a maximum there.", "The values leave out spin–orbit coupling."], "structure": {"cell": {"a": 7.848, "b": 8.693, "c": 14.012, "beta": 123.72}, "sites": [["Ba", "4e", 0.1229, 0.0365, 0.2469], ["Ba", "4e", 0.2338, 0.6899, 0.0594], ["Ba", "4e", 0.3784, 0.1824, 0.0589], ["Rh", "2a", 0, 0, 0], ["Pt", "2d", 0.5, 0, 0.5], ["Ag", "4e", 0.2964, 0.1011, 0.7502]], "relaxed_in": "r²SCAN", "starting_structure": "a calculated one from the Alexandria database"}, "values": {"mean_charges_e": {"Ba": 1.04, "Rh": -1.79, "Pt": -1.72, "Ag": -1.35}, "mean_basin_volumes_Å3": {"Ba": 35.6, "Rh": 40.8, "Pt": 42.5, "Ag": 50.4}}, "ground_state": {"method": "r²SCAN", "program": "our DFT code", "energy_above_hull_meV_per_atom": 29, "magnetic_order": "none"}, "run_times": {"this_property": ["Our DFT code, r²SCAN single point with Bader charges (20 atoms, 120 k-points): 51 s on 16 vCPUs (Intel Xeon)."]}}